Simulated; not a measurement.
{"fragment": "Cu", "formula": "Cu", "covered_by": "CH3CH(CH2)CH3*, 5 in the cell, or 3.4 a nm²", "abbreviations": {"CH3CH(CH2)CH3": "isobutyl, C4H9"}, "face": "θ-CuAl₂(001)", "about": "Part of a network of reactions for the thermal atomic layer deposition of CuAl2 on itself. The slab was cut from the crystal at rev-vdW-DF2's lattice (a = 6.044, c = 4.870 Å), and is 7.1 Å thick, with its lowest 55% of atoms held and Al outermost. In rev-vdW-DF2 it had the lowest surface energy of 29 endings of 9 low-index faces that aren't polar, each in its smallest cell, at chemical potentials midway between those of the film's equilibria with its two neighbouring solids. In rev-vdW-DF2's tests of this slab with Cl, CO and an adatom, a finer k-mesh than the energies' moved an energy of adsorption by up to 0.07 eV (5.8%), a wider cell (where the site was the same) by 0.02 eV (1.8%), and more held layers by 0.10 eV (8.0%), where the percentages are of those energies' mean size. The film is taken to be this form of the crystal, though it may grow in another, or be amorphous.", "method": "Plane-wave PAW DFT in our DFT code. rev-vdW-DF2 made the structures and vibrations, from starts that learned potentials proposed, and r²SCAN+rVV10, optB88-vdW and RPBE are single points on those structures. optB88-vdW is close kin to rev-vdW-DF2, so their agreement shows little. RPBE has no dispersion, so it binds large fragments too weakly, to the slab and to each other. A star marks what is adsorbed. Energies are electronic, with no zero-point energy unless they say so. PET-MAD ran with D3 dispersion. The slab is Al64Cu24, with its lowest 48 atoms held, in a cell of 1.46 nm² by 25 Å, with a dipole correction. Its k-mesh is 3×3 for structures and 3×3 for energies, which are extrapolated from a Gaussian smearing of 0.2 eV. Each energy had a search for lower electronic states. rev-vdW-DF2's also tested for a magnet, and the other methods have spin only where it found one. In a bond or a structure the slab's atoms are marked (s) and the layer's (l), and z is from the slab's highest atom under the layer alone. Atoms count as bonded within 1.22 times the sum of their covalent radii plus 0.1 Å, and hollows of different stacking aren't told apart. Wavenumbers are with the slab held still, so by the reduced mass the stretch of a bond to one of its atoms is too low, by up to about half where that atom is much the lighter. The layer is held still too, so the stretch of a heavy atom's bond to one of its light atoms can be several times too low. The layer's copies are spectators, and whatever the equation names is added to them. Every structure has that same count, which stay whole on the slab but are arranged anew, and its energy is taken against the layer alone, as its own search arranged it, which needn't be the lowest way. What is added can squeeze the spectators into the rest of a small cell, which can cost more than on a wide face at this coverage. Only a metal atom that is added, bare or in a complex, may bond to spectators, and not if one of its ligands is their like. Any other bond to one counts as another species, and so as another step. Whether such a layer would form, or last at a process's temperature, isn't tested here.", "the_layer_alone_in_rev-vdW-DF2": {"copies_by_their_bonds": {"C to 1 Al": 5}, "it_rebuilds_the_face": "It moves atoms of the slab by up to about 1.0 Å."}, "known_errors": ["Against 9 binding energies of H, O and small molecules on Ru, Rh and Ir, derived from measurements, the mean absolute error was 0.33 eV (29% of the mean size) in rev-vdW-DF2, 0.49 (43%) in r²SCAN+rVV10, 0.33 (29%) in optB88-vdW and 0.29 (25%) in RPBE. In rev-vdW-DF2, all of them were too strong. RPBE's error is mostly that of NH₃ and two alkanes, which it binds too weakly or not at all. In rev-vdW-DF2, 7 differences between them of over 0.2 eV (0.61 on average) were 25% off, and 100% had the right sign. So rev-vdW-DF2 missed our pass mark (0.2 eV and 25%, with differences under 50% off and 85% right in sign). Trends between faces are barely tested. No measured case had a halogen, a precursor or a large ligand, or was on Mo or a compound.", "That check is of clean faces. Among spectators only two values were checked, water's binding among O on Ru and CO's barrier to burning among O on Rh (with 0.44 of a layer, against the measured 0.5), and the mean absolute error was 0.18 eV (20% of the mean size) in rev-vdW-DF2, 0.33 (37%) in r²SCAN+rVV10, 0.18 (21%) in optB88-vdW and 0.27 (30%) in RPBE. These are too few for a pass.", "A lower arrangement may exist. A fragment that is no step's reactant has seldom had such a start.", "Of 161 random states and tops on covered faces, a search twice as long from another seed found one lower by over 0.1 eV for 29 (18%), by 1.12 eV at most, and only a higher one for 25. It found one for 1 of the 2 that had none.", "In 14 random cases with no spin in the narrower cells, VASP's r²SCAN+rVV10 gave the saddles' heights over their two ends within 0.008 eV of this program's on average (1.0% of their mean size), and 0.04 eV at worst."], "search": "The learned potential PET-MAD relaxed 120 starts, and then 64 changes to the lowest. Another learned potential relaxed the lowest again. DFT relaxed 5 of the proposed structures.", "reaction": "Cu(solid) → Cu*", "its_energy_eV": {"covered": {"rev-vdW-DF2": -0.22, "r²SCAN+rVV10": -0.17, "optB88-vdW": -0.21, "RPBE": -0.41, "range": "0.24 eV, 95% of their mean size (0.05 eV without RPBE)", "signs": "agree"}, "clean": {"rev-vdW-DF2": 0.4, "r²SCAN+rVV10": 0.4, "optB88-vdW": 0.36, "RPBE": 0.32}}, "rise_from_the_clean_face_eV": {"rev-vdW-DF2": -0.62, "r²SCAN+rVV10": -0.57, "optB88-vdW": -0.58, "RPBE": -0.73, "range": "0.16 eV, 26% of their mean size (0.05 eV without RPBE)", "signs": "agree"}, "in_rev-vdW-DF2": {"bonded": "Cu to 6 Al", "bonded_on_the_clean_face": "Cu to 4 Al and 2 Cu", "bonds_to_the_slab_Å": {"Cu1–Al(s)": [2.43, 2.43, 2.48, 2.48, 2.78, 2.83]}, "bader_charge_e": -1.23, "work_function_eV": {"the_layer_alone": 4.15, "with_it": 4.19}, "wavenumbers_cm-1": "97 132 179", "to_the_nearest_spectators_Å": ["Cu1–C(l) 3.66", "Cu1–C(l) 3.83", "Cu1–C(l) 5.58"], "structure_Å": "Cu1 0.00 0.00 -0.96; Al(s) 0.96 -0.96 -2.97; Al(s) -0.95 0.96 -2.98; Al(s) -1.91 1.97 -0.48; Al(s) -1.51 -1.53 0.27; Al(s) 1.51 1.54 0.25; Al(s) 1.98 -1.96 -0.50; C(l) -1.08 -1.43 2.22; C(l) 1.27 1.67 2.24; C(l) -4.62 1.18 1.94"}, "doubts": ["Some of these results are doubtful; see the notes after them."], "notes_on_the_results": {"doubts": ["Cu*, with the layer, moves an atom of the slab by about 1.19 Å, so it doesn't simply lie on the face as that was cut.", "Cu* on the clean face moves distant atoms of the slab by up to 0.63 Å, so its energy may include a change of the face itself."]}, "run_times": ["a search for a fragment's layers with the learned potential PET-MAD (218 atoms): 6,334 s on 16 vCPUs (AMD EPYC).", "anneals by molecular dynamics, and relaxations with a learned potential, and not DFT (153 atoms): 160 s on one shared H100.", "relaxations with a learned potential, and not DFT, 2 runs (153 to 154 atoms): 2 s each on one shared H100.", "rev-vdW-DF2 relaxation of a slab in our DFT code, 5 runs (153 atoms): 159 to 558 s each on 16 vCPUs (AMD EPYC).", "rev-vdW-DF2 single point on a slab in our DFT code, with a search for lower electronic states, 4 runs (153 to 154 atoms): 48 to 446 s each on 16 vCPUs (AMD EPYC, Intel Xeon).", "a search for a fragment's poses with the learned potential PET-MAD (89 atoms): 110 s on 16 vCPUs (AMD EPYC).", "a search for a fragment's poses among spectators with the learned potential PET-MAD (154 atoms): 1,387 s on 16 vCPUs (Intel Xeon).", "rev-vdW-DF2 relaxation of a slab in our DFT code, 5 runs (154 atoms): 141 to 629 s each on 32 vCPUs (AMD EPYC).", "r²SCAN+rVV10 single point on a slab in our DFT code, with a search for lower electronic states, 2 runs (153 to 154 atoms): 188 to 414 s each on 16 vCPUs (AMD EPYC, Intel Xeon).", "optB88-vdW single point on a slab in our DFT code, with a search for lower electronic states, 2 runs (153 to 154 atoms): 60 to 141 s each on 16 vCPUs (AMD EPYC, Intel Xeon).", "RPBE single point on a slab in our DFT code, with a search for lower electronic states, 2 runs (153 to 154 atoms): 42 to 131 s each on 16 vCPUs (AMD EPYC, Intel Xeon).", "rev-vdW-DF2 force constants of an adsorbate by finite differences in our DFT code (154 atoms): 162 s on 16 vCPUs (AMD EPYC)."]}